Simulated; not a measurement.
{"formula": "Hf9Re4Si", "space_group": "P6_3/mmc", "property": "Bader charges", "method": {"name": "r²SCAN, with Bader's analysis of the density", "program": "our DFT code", "known_error": "In our tests on over 100 crystals, our DFT code's and VASP's mean charges of an element differed by 0.01 e in the median, and by about 0.3 e at most, in perchlorates, where our DFT code's match a calculation with all the electrons."}, "notes": ["Sites are numbered by element in the order of the structure's list, and are given only where an element's atoms differ by 0.05 e or more.", "A Bader charge is not an oxidation state: in a salt it's usually smaller, and in an alloy it also counts how the atoms share the space.", "Our own script averages the atoms' charges, and gives any maximum of the density on a bond between two like atoms of a non-metal or metalloid to those atoms.", "Electrons between the atoms, as in an electride, count as an atom's unless the density has a maximum there.", "The values leave out spin–orbit coupling."], "structure": {"cell": {"a": 8.544, "c": 8.629}, "sites": [["Hf", "6h", 0.54, 0.08, 0.25], ["Hf", "12k", 0.1947, 0.3894, 0.0483], ["Re", "2a", 0, 0, 0], ["Re", "6h", 0.8911, 0.7822, 0.25], ["Si", "2c", "1/3", "2/3", 0.25]], "relaxed_in": "r²SCAN", "starting_structure": "a calculated one from the Materials Project"}, "values": {"mean_charges_e": {"Hf": 1.03, "Re": -1.76, "Si": -2.27}, "charges_of_unlike_sites_e": {"Hf1": 0.86, "Hf2": 1.12, "Re1": -0.98, "Re2": -2.02}, "mean_basin_volumes_Å3": {"Hf": 17.3, "Re": 23.1, "Si": 25.0}}, "ground_state": {"method": "r²SCAN", "program": "our DFT code", "energy_above_hull_meV_per_atom": 0, "magnetic_order": "none"}, "run_times": {"this_property": ["Our DFT code, r²SCAN single point with Bader charges (28 atoms, 6×6×6 k-mesh): 2.2 min on 16 vCPUs (Intel Xeon)."]}}